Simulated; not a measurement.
{"material": "amorphous Al₀.₇Nb₀.₃O₁.₈ on GaN", "family": "amorphous insulators on GaN and silicon carbide", "design": {"channel": "GaN", "host": "Al", "guest": "Nb", "share": 0.3, "nitrogen": 0}, "what": "one periodic stack of amorphous Al₀.₇Nb₀.₃O₁.₈ and GaN(0001), with two interfaces", "formula": "Al28Ga120Nb12H18N120O81", "method": "Quenched from the melt with the learned potential PET-MAD, and partly relaxed in r²SCAN with the channel's inner planes held. The barriers use this stack's line-up, HSE06 edges for the channel, and dielectric-dependent PBE0 edges for the vibrating glass. The channel is two mirrored halves, whose backs are capped with hydrogen and face each other across a gap.", "check_against_measurements": {"summary": "Barriers for holes were compared with 18 photoemission values from three groups, mostly of simple oxides on GaN. A change of insulator within one group's values was 0.63 eV off, against 1.03 eV for predicting no change, but among the metal oxides alone it was hardly better than predicting no change. Barriers for electrons failed the same check (1.6 eV off, no better than no change), and oxynitrides, the interface's own dipole and the other properties are unchecked.", "properties": {"barrier for holes": {"bar": "missed, with an error in a change of 0.63 eV, where 0.5 was allowed and predicting no change gives 1.03", "least_change_taken_as_resolved": "0.65 eV"}}, "failed": {"barrier for electrons": "an error in a change of 1.63 eV, against a bar of 0.50 and 1.60 for predicting no change"}}, "known_limit": "Against 12 measured cases on GaN and SiC, ten of this method's conduction edges were within about 0.8 eV, as often high as low. MgO's was about 3 eV too low, and that of an oxide of Al and Ti 1.5 eV too high. So a change in the barrier for electrons between insulators was no better than predicting none.", "caveats": ["By our own rule, a cell is partly crystallised if its cations' strongest Bragg peak is over half a perfect crystal's. Glassy ones have 0.15 to 0.4 of it, and some lie between.", "The hybrid's gaps of these glasses can miss those of real films by about 2 eV either way. Silica's is 9.9 eV against a measured 8.9 (Afanas'ev and Stesmans, 2000), and MgO's barriers on GaN are 2.3 eV for holes and 0.1 for electrons, against a measured 1.2 and 2.8 (Supardan and colleagues, 2019)."], "against_photoemission": "This very pair wasn't compared. In the check's Al₂O₃ on GaN, the insulator's conduction edge over the channel's valence edge is 0.13 eV above the median of 3 series of measurements (whose values span 0.8 eV), and the barrier for holes is within 0.1 eV of the median of 2 series of measurements (whose values span 0.8 eV). This design may miss by another amount.", "quench_ps": 13.8, "partly_crystallised": false, "strongest_bragg_peak_of_the_cations": 0.227, "barriers_ev": {"electrons": 1.947, "holes": 0.888}, "r2scan_gap_at_one_k_point_ev": 2.023, "largest_force_left_ev_angstrom": 0.111, "structure_from_learned_potential": {"lattice_angstrom": [[9.567, 5.524, 0.0], [-9.567, 5.524, 0.0], [0.0, 0.0, 45.917]], "sites_fractional": [["Ga", 0.0002, 0.5003, 0.6115], ["Ga", 0.1704, 0.832, 0.6115], ["Ga", 0.0086, 0.011, 0.6117], ["Ga", 0.172, 0.3389, 0.6113], ["Ga", 0.3365, 0.6661, 0.6054], ["Ga", 0.3381, 0.1721, 0.6127], ["Ga", 0.5036, 0.502, 0.6074], ["Ga", 0.6748, 0.8337, 0.6129], ["Ga", 0.498, 0.9946, 0.6102], ["Ga", 0.664, 0.332, 0.6115], ["Ga", 0.8377, 0.6707, 0.6113], ["Ga", 0.8287, 0.1669, 0.6081], ["N", 0.1652, 0.6646, 0.596], ["N", 0.3342, 0.0023, 0.5981], ["N", 0.1737, 0.1729, 0.5971], ["N", 0.3349, 0.4985, 0.5945], ["N", 0.5091, 0.8355, 0.5965], ["N", 0.502, 0.3332, 0.5962], ["N", 0.6722, 0.6707, 0.5965], ["N", 0.8373, 0.0016, 0.5971], ["N", 0.6618, 0.1665, 0.5961], ["N", 0.8325, 0.4996, 0.5981], ["N", 0.007, 0.8405, 0.5985], ["N", 0.0013, 0.3336, 0.5979], ["Ga", 0.1654, 0.6663, 0.5538], ["Ga", 0.3333, 0.0009, 0.555], ["Ga", 0.1679, 0.1675, 0.5548], ["Ga", 0.333, 0.4986, 0.553], ["Ga", 0.503, 0.8348, 0.554], ["Ga", 0.5, 0.3322, 0.5542], ["Ga", 0.6679, 0.6682, 0.5543], ["Ga", 0.8338, 0.9993, 0.5546], ["Ga", 0.6655, 0.1669, 0.554], ["Ga", 0.8327, 0.4997, 0.555], ["Ga", 0.0013, 0.8349, 0.5552], ["Ga", 0.001, 0.3338, 0.5547], ["N", 0.0, 0.5, 0.5405], ["N", 0.1667, 0.8333, 0.5405], ["N", 0.0, 0.0, 0.5405], ["N", 0.1667, 0.3333, 0.5405], ["N", 0.3333, 0.6667, 0.5405], ["N", 0.3333, 0.1667, 0.5405], ["N", 0.5, 0.5, 0.5405], ["N", 0.6667, 0.8333, 0.5405], ["N", 0.5, 0.0, 0.5405], ["N", 0.6667, 0.3333, 0.5405], ["N", 0.8333, 0.6667, 0.5405], ["N", 0.8333, 0.1667, 0.5405], ["Ga", 0.0, 0.5, 0.4979], ["Ga", 0.1667, 0.8333, 0.4979], ["Ga", 0.0, 0.0, 0.4979], ["Ga", 0.1667, 0.3333, 0.4979], ["Ga", 0.3333, 0.6667, 0.4979], ["Ga", 0.3333, 0.1667, 0.4979], ["Ga", 0.5, 0.5, 0.4979], ["Ga", 0.6667, 0.8333, 0.4979], ["Ga", 0.5, 0.0, 0.4979], ["Ga", 0.6667, 0.3333, 0.4979], ["Ga", 0.8333, 0.6667, 0.4979], ["Ga", 0.8333, 0.1667, 0.4979], ["N", 0.1667, 0.6667, 0.484], ["N", 0.3333, 1.0, 0.484], ["N", 0.1667, 0.1667, 0.484], ["N", 0.3333, 0.5, 0.484], ["N", 0.5, 0.8333, 0.484], ["N", 0.5, 0.3333, 0.484], ["N", 0.6667, 0.6667, 0.484], ["N", 0.8333, 1.0, 0.484], ["N", 0.6667, 0.1667, 0.484], ["N", 0.8333, 0.5, 0.484], ["N", 0.0, 0.8333, 0.484], ["N", 1.0, 0.3333, 0.484], ["Ga", 0.1667, 0.6667, 0.4414], ["Ga", 0.3333, 1.0, 0.4414], ["Ga", 0.1667, 0.1667, 0.4414], ["Ga", 0.3333, 0.5, 0.4414], ["Ga", 0.5, 0.8333, 0.4414], ["Ga", 0.5, 0.3333, 0.4414], ["Ga", 0.6667, 0.6667, 0.4414], ["Ga", 0.8333, 1.0, 0.4414], ["Ga", 0.6667, 0.1667, 0.4414], ["Ga", 0.8333, 0.5, 0.4414], ["Ga", 0.0, 0.8333, 0.4414], ["Ga", 1.0, 0.3333, 0.4414], ["N", 0.0, 0.5, 0.4274], ["N", 0.1667, 0.8333, 0.4274], ["N", 0.0, 0.0, 0.4274], ["N", 0.1667, 0.3333, 0.4274], ["N", 0.3333, 0.6667, 0.4274], ["N", 0.3333, 0.1667, 0.4274], ["N", 0.5, 0.5, 0.4274], ["N", 0.6667, 0.8333, 0.4274], ["N", 0.5, 0.0, 0.4274], ["N", 0.6667, 0.3333, 0.4274], ["N", 0.8333, 0.6667, 0.4274], ["N", 0.8333, 0.1667, 0.4274], ["Ga", 0.0, 0.5, 0.3848], ["Ga", 0.1667, 0.8333, 0.3848], ["Ga", 0.0, 0.0, 0.3848], ["Ga", 0.1667, 0.3333, 0.3848], ["Ga", 0.3333, 0.6667, 0.3848], ["Ga", 0.3333, 0.1667, 0.3848], ["Ga", 0.5, 0.5, 0.3848], ["Ga", 0.6667, 0.8333, 0.3848], ["Ga", 0.5, 0.0, 0.3848], ["Ga", 0.6667, 0.3333, 0.3848], ["Ga", 0.8333, 0.6667, 0.3848], ["Ga", 0.8333, 0.1667, 0.3848], ["N", 0.1667, 0.6667, 0.3709], ["N", 0.3333, 1.0, 0.3709], ["N", 0.1667, 0.1667, 0.3709], ["N", 0.3333, 0.5, 0.3709], ["N", 0.5, 0.8333, 0.3709], ["N", 0.5, 0.3333, 0.3709], ["N", 0.6667, 0.6667, 0.3709], ["N", 0.8333, 1.0, 0.3709], ["N", 0.6667, 0.1667, 0.3709], ["N", 0.8333, 0.5, 0.3709], ["N", 0.0, 0.8333, 0.3709], ["N", 1.0, 0.3333, 0.3709], ["H", 0.3333, 1.0, 0.3486], ["H", 0.1667, 0.1667, 0.3486], ["H", 0.3333, 0.5, 0.3486], ["H", 0.5, 0.8333, 0.3486], ["H", 0.6667, 0.6667, 0.3486], ["H", 0.6667, 0.1667, 0.3486], ["H", 0.8333, 0.5, 0.3486], ["H", 0.0, 0.8333, 0.3486], ["H", 1.0, 0.3333, 0.3486], ["Ga", 0.992, 0.4985, 0.0046], ["Ga", 0.1664, 0.8405, 0.9989], ["Ga", 0.0009, 0.0044, 0.0005], ["Ga", 0.1695, 0.3345, 0.0005], ["Ga", 0.335, 0.6692, 0.9982], ["Ga", 0.3331, 0.1693, 0.9979], ["Ga", 0.5033, 0.5033, 0.9993], ["Ga", 0.6701, 0.8405, 0.0014], ["Ga", 0.5006, 0.0077, 0.0011], ["Ga", 0.6738, 0.3381, 0.0007], ["Ga", 0.8392, 0.6752, 0.0001], ["Ga", 0.8288, 0.1653, 0.9988], ["N", 0.1655, 0.6678, 0.0114], ["N", 0.3323, 0.0035, 0.0144], ["N", 0.169, 0.169, 0.0145], ["N", 0.3356, 0.504, 0.0135], ["N", 0.4989, 0.8369, 0.0133], ["N", 0.5023, 0.3359, 0.0123], ["N", 0.6695, 0.6711, 0.0136], ["N", 0.8348, 0.0044, 0.0148], ["N", 0.6682, 0.1682, 0.0156], ["N", 0.8345, 0.5091, 0.0158], ["N", 0.0035, 0.84, 0.0149], ["N", 0.9986, 0.3335, 0.0125], ["Ga", 0.1679, 0.6684, 0.0561], ["Ga", 0.3332, 0.001, 0.0563], ["Ga", 0.1674, 0.1662, 0.0565], ["Ga", 0.3341, 0.5008, 0.0561], ["Ga", 0.4999, 0.8342, 0.0562], ["Ga", 0.4998, 0.333, 0.0557], ["Ga", 0.6673, 0.6671, 0.0563], ["Ga", 0.8339, 0.0007, 0.0568], ["Ga", 0.6671, 0.1665, 0.057], ["Ga", 0.8325, 0.5012, 0.0577], ["Ga", 0.0007, 0.8344, 0.0566], ["Ga", 0.9994, 0.3317, 0.0565], ["N", 0.0, 0.5, 0.0705], ["N", 0.1667, 0.8333, 0.0705], ["N", 0.0, 0.0, 0.0705], ["N", 0.1667, 0.3333, 0.0705], ["N", 0.3333, 0.6667, 0.0705], ["N", 0.3333, 0.1667, 0.0705], ["N", 0.5, 0.5, 0.0705], ["N", 0.6667, 0.8333, 0.0705], ["N", 0.5, 0.0, 0.0705], ["N", 0.6667, 0.3333, 0.0705], ["N", 0.8333, 0.6667, 0.0705], ["N", 0.8333, 0.1667, 0.0705], ["Ga", 0.0, 0.5, 0.1131], ["Ga", 0.1667, 0.8333, 0.1131], ["Ga", 0.0, 0.0, 0.1131], ["Ga", 0.1667, 0.3333, 0.1131], ["Ga", 0.3333, 0.6667, 0.1131], ["Ga", 0.3333, 0.1667, 0.1131], ["Ga", 0.5, 0.5, 0.1131], ["Ga", 0.6667, 0.8333, 0.1131], ["Ga", 0.5, 0.0, 0.1131], ["Ga", 0.6667, 0.3333, 0.1131], ["Ga", 0.8333, 0.6667, 0.1131], ["Ga", 0.8333, 0.1667, 0.1131], ["N", 0.1667, 0.6667, 0.1271], ["N", 0.3333, 1.0, 0.1271], ["N", 0.1667, 0.1667, 0.1271], ["N", 0.3333, 0.5, 0.1271], ["N", 0.5, 0.8333, 0.1271], ["N", 0.5, 0.3333, 0.1271], ["N", 0.6667, 0.6667, 0.1271], ["N", 0.8333, 1.0, 0.1271], ["N", 0.6667, 0.1667, 0.1271], ["N", 0.8333, 0.5, 0.1271], ["N", 0.0, 0.8333, 0.1271], ["N", 1.0, 0.3333, 0.1271], ["Ga", 0.1667, 0.6667, 0.1697], ["Ga", 0.3333, 1.0, 0.1697], ["Ga", 0.1667, 0.1667, 0.1697], ["Ga", 0.3333, 0.5, 0.1697], ["Ga", 0.5, 0.8333, 0.1697], ["Ga", 0.5, 0.3333, 0.1697], ["Ga", 0.6667, 0.6667, 0.1697], ["Ga", 0.8333, 1.0, 0.1697], ["Ga", 0.6667, 0.1667, 0.1697], ["Ga", 0.8333, 0.5, 0.1697], ["Ga", 0.0, 0.8333, 0.1697], ["Ga", 1.0, 0.3333, 0.1697], ["N", 0.0, 0.5, 0.1836], ["N", 0.1667, 0.8333, 0.1836], ["N", 0.0, 0.0, 0.1836], ["N", 0.1667, 0.3333, 0.1836], ["N", 0.3333, 0.6667, 0.1836], ["N", 0.3333, 0.1667, 0.1836], ["N", 0.5, 0.5, 0.1836], ["N", 0.6667, 0.8333, 0.1836], ["N", 0.5, 0.0, 0.1836], ["N", 0.6667, 0.3333, 0.1836], ["N", 0.8333, 0.6667, 0.1836], ["N", 0.8333, 0.1667, 0.1836], ["Ga", 0.0, 0.5, 0.2262], ["Ga", 0.1667, 0.8333, 0.2262], ["Ga", 0.0, 0.0, 0.2262], ["Ga", 0.1667, 0.3333, 0.2262], ["Ga", 0.3333, 0.6667, 0.2262], ["Ga", 0.3333, 0.1667, 0.2262], ["Ga", 0.5, 0.5, 0.2262], ["Ga", 0.6667, 0.8333, 0.2262], ["Ga", 0.5, 0.0, 0.2262], ["Ga", 0.6667, 0.3333, 0.2262], ["Ga", 0.8333, 0.6667, 0.2262], ["Ga", 0.8333, 0.1667, 0.2262], ["N", 0.1667, 0.6667, 0.2402], ["N", 0.3333, 1.0, 0.2402], ["N", 0.1667, 0.1667, 0.2402], ["N", 0.3333, 0.5, 0.2402], ["N", 0.5, 0.8333, 0.2402], ["N", 0.5, 0.3333, 0.2402], ["N", 0.6667, 0.6667, 0.2402], ["N", 0.8333, 1.0, 0.2402], ["N", 0.6667, 0.1667, 0.2402], ["N", 0.8333, 0.5, 0.2402], ["N", 0.0, 0.8333, 0.2402], ["N", 1.0, 0.3333, 0.2402], ["H", 0.3333, 1.0, 0.2624], ["H", 0.1667, 0.1667, 0.2624], ["H", 0.3333, 0.5, 0.2624], ["H", 0.5, 0.8333, 0.2624], ["H", 0.6667, 0.6667, 0.2624], ["H", 0.6667, 0.1667, 0.2624], ["H", 0.8333, 0.5, 0.2624], ["H", 0.0, 0.8333, 0.2624], ["H", 1.0, 0.3333, 0.2624], ["Nb", 0.0004, 0.4553, 0.6904], ["O", 0.1206, 0.4089, 0.7193], ["O", 0.1824, 0.877, 0.9595], ["O", 0.8656, 0.7688, 0.7701], ["Nb", 0.7657, 0.7122, 0.6836], ["O", 0.4018, 0.5239, 0.7414], ["O", 0.3725, 0.9839, 0.753], ["O", 0.7523, 0.3467, 0.966], ["O", 0.3158, 0.4622, 0.8493], ["O", 0.3735, 0.9462, 0.9097], ["O", 0.5064, 0.4985, 0.647], ["Al", 0.2875, 0.0628, 0.7713], ["O", 0.5906, 0.0206, 0.8033], ["O", 0.89, 0.6997, 0.9618], ["Al", 0.8334, 0.0022, 0.9379], ["O", 0.6378, 0.2013, 0.7551], ["Al", 0.5336, 0.0294, 0.7335], ["O", 0.3744, 0.3823, 0.692], ["Al", 0.3746, 0.5174, 0.6661], ["O", 0.3969, 0.6426, 0.6936], ["O", 0.3894, 0.8932, 0.7064], ["O", 0.8467, 0.4327, 0.7112], ["O", 0.1686, 0.9142, 0.8631], ["Al", 0.9524, 0.9543, 0.7823], ["O", 0.3523, 0.2373, 0.7586], ["Al", 0.3405, 0.0138, 0.9428], ["O", 0.8529, 0.6927, 0.6505], ["O", 0.3604, 0.6584, 0.6445], ["O", 0.3392, 0.7027, 0.7477], ["O", 0.0585, 0.7489, 0.9085], ["Al", 0.5128, 0.3594, 0.6716], ["O", 0.2106, 0.3693, 0.6515], ["Al", 0.9212, 0.1874, 0.7908], ["O", 0.8381, 0.8521, 0.9183], ["Nb", 0.4546, 0.3851, 0.7348], ["Al", 0.9993, 0.8111, 0.7431], ["O", 0.0372, 0.9673, 0.8168], ["O", 0.9216, 0.2318, 0.7536], ["O", 0.2085, 0.8064, 0.6499], ["Al", 0.2766, 0.6106, 0.8454], ["O", 0.7902, 0.12, 0.9592], ["O", 0.0978, 0.7331, 0.7417], ["O", 0.4901, 0.9719, 0.6514], ["Al", 0.2723, 0.8117, 0.7388], ["O", 0.6519, 0.8414, 0.8474], ["O", 0.9857, 0.4878, 0.6515], ["Al", 0.1452, 0.3347, 0.8345], ["O", 0.6731, 0.8455, 0.9599], ["O", 0.2912, 0.1878, 0.852], ["O", 0.7108, 0.9866, 0.8995], ["Al", 0.2027, 0.2197, 0.6703], ["O", 0.6373, 0.1887, 0.9123], ["Al", 0.8482, 0.033, 0.6625], ["O", 0.917, 0.7873, 0.7082], ["O", 0.8429, 0.2825, 0.8055], ["Nb", 0.5912, 0.8553, 0.8119], ["O", 0.3388, 0.0608, 0.8076], ["Nb", 0.0865, 0.0193, 0.8537], ["Nb", 0.4468, 0.1601, 0.8384], ["Al", 0.629, 0.1344, 0.6646], ["O", 0.598, 0.7287, 0.7792], ["O", 0.5997, 0.2817, 0.8155], ["O", 0.5029, 0.0579, 0.9623], ["O", 0.2998, 0.3247, 0.9064], ["Nb", 0.5232, 0.6838, 0.9416], ["O", 0.8272, 0.0264, 0.6997], ["Al", 0.6957, 0.6386, 0.7784], ["O", 0.5241, 0.5337, 0.9592], ["O", 0.1108, 0.9699, 0.763], ["O", 0.9809, 0.1484, 0.917], ["O", 0.1785, 0.3157, 0.9615], ["Al", 0.9117, 0.3747, 0.8403], ["O", 0.0989, 0.4685, 0.8356], ["Al", 0.6677, 0.1991, 0.7932], ["O", 0.0906, 0.2489, 0.802], ["Nb", 0.993, 0.1917, 0.7207], ["O", 0.7469, 0.6751, 0.8719], ["O", 0.9034, 0.9653, 0.8691], ["O", 0.7305, 0.8514, 0.6531], ["O", 0.8635, 0.2391, 0.864], ["O", 0.8515, 0.4895, 0.8489], ["Al", 0.2768, 0.5615, 0.7229], ["O", 0.6222, 0.4922, 0.7544], ["Al", 0.7546, 0.9232, 0.7306], ["O", 0.6208, 0.2869, 0.6518], ["Al", 0.2217, 0.8225, 0.8877], ["O", 0.8258, 0.0012, 0.7964], ["O", 0.022, 0.0803, 0.6504], ["Al", 0.6791, 0.1895, 0.9475], ["O", 0.5267, 0.3737, 0.8629], ["Nb", 0.7059, 0.5249, 0.8498], ["O", 0.602, 0.9204, 0.7432], ["O", 0.4027, 0.7257, 0.819], ["Al", 0.7274, 0.8269, 0.8834], ["Al", 0.5137, 0.7223, 0.745], ["O", 0.6572, 0.528, 0.6897], ["O", 0.6385, 0.1377, 0.7026], ["Al", 0.5656, 0.0343, 0.8942], ["Nb", 0.9942, 0.8333, 0.9331], ["O", 0.7693, 0.1238, 0.6468], ["O", 0.5533, 0.7019, 0.9027], ["O", 0.9221, 0.0074, 0.7455], ["O", 0.3397, 0.2018, 0.6529], ["O", 0.3653, 0.6785, 0.9579], ["Nb", 0.1702, 0.1955, 0.932], ["O", 0.1371, 0.1671, 0.706], ["O", 0.9475, 0.265, 0.6852], ["O", 0.2639, 0.7084, 0.8724], ["O", 0.5031, 0.0568, 0.8597], ["O", 0.6584, 0.7479, 0.7199], ["Al", 0.6834, 0.2971, 0.7219], ["Al", 0.9119, 0.1313, 0.8804], ["O", 0.144, 0.0204, 0.9161], ["O", 0.5295, 0.2927, 0.7089], ["O", 0.3167, 0.1581, 0.9571], ["O", 0.6858, 0.5796, 0.8135], ["Nb", 0.3326, 0.781, 0.6722], ["Al", 0.3579, 0.3537, 0.8704], ["O", 0.9834, 0.0057, 0.9606], ["O", 0.1728, 0.6358, 0.6961], ["O", 0.0866, 0.2065, 0.8622]]}, "structure_after_r2scan": {"lattice_angstrom": [[9.567, 5.524, 0.0], [-9.567, 5.524, 0.0], [0.0, 0.0, 45.917]], "sites_fractional": [["Ga", 0.9981, 0.4973, 0.6117], ["Ga", 0.1683, 0.8294, 0.6118], ["Ga", 0.0065, 0.0092, 0.6121], ["Ga", 0.1703, 0.3366, 0.6117], ["Ga", 0.3354, 0.664, 0.6061], ["Ga", 0.336, 0.1697, 0.6129], ["Ga", 0.5024, 0.5002, 0.6081], ["Ga", 0.6738, 0.832, 0.6134], ["Ga", 0.4958, 0.9915, 0.6108], ["Ga", 0.662, 0.3291, 0.612], ["Ga", 0.8357, 0.6681, 0.6116], ["Ga", 0.8263, 0.1642, 0.6087], ["N", 0.164, 0.6623, 0.5964], ["N", 0.3324, 0.9999, 0.5983], ["N", 0.172, 0.171, 0.5973], ["N", 0.3338, 0.4967, 0.5949], ["N", 0.5075, 0.8333, 0.5967], ["N", 0.5007, 0.3314, 0.5966], ["N", 0.6706, 0.6688, 0.5967], ["N", 0.8358, 1.0, 0.5972], ["N", 0.6598, 0.164, 0.5964], ["N", 0.8308, 0.4972, 0.5983], ["N", 0.005, 0.8383, 0.5988], ["N", 0.9993, 0.3308, 0.598], ["Ga", 0.1653, 0.6661, 0.5541], ["Ga", 0.3331, 0.0006, 0.5552], ["Ga", 0.1677, 0.1674, 0.555], ["Ga", 0.333, 0.4985, 0.5533], ["Ga", 0.5028, 0.8346, 0.5543], ["Ga", 0.4999, 0.3322, 0.5545], ["Ga", 0.6676, 0.668, 0.5545], ["Ga", 0.8336, 0.9992, 0.5548], ["Ga", 0.6652, 0.1667, 0.5542], ["Ga", 0.8324, 0.4994, 0.5552], ["Ga", 0.001, 0.8346, 0.5554], ["Ga", 0.0007, 0.3334, 0.5549], ["N", 0.0, 0.5, 0.5405], ["N", 0.1667, 0.8333, 0.5405], ["N", 0.0, 0.0, 0.5405], ["N", 0.1667, 0.3333, 0.5405], ["N", 0.3333, 0.6667, 0.5405], ["N", 0.3333, 0.1667, 0.5405], ["N", 0.5, 0.5, 0.5405], ["N", 0.6667, 0.8333, 0.5405], ["N", 0.5, 0.0, 0.5405], ["N", 0.6667, 0.3333, 0.5405], ["N", 0.8333, 0.6667, 0.5405], ["N", 0.8333, 0.1667, 0.5405], ["Ga", 0.0, 0.5, 0.4979], ["Ga", 0.1667, 0.8333, 0.4979], ["Ga", 0.0, 0.0, 0.4979], ["Ga", 0.1667, 0.3333, 0.4979], ["Ga", 0.3333, 0.6667, 0.4979], ["Ga", 0.3333, 0.1667, 0.4979], ["Ga", 0.5, 0.5, 0.4979], ["Ga", 0.6667, 0.8333, 0.4979], ["Ga", 0.5, 0.0, 0.4979], ["Ga", 0.6667, 0.3333, 0.4979], ["Ga", 0.8333, 0.6667, 0.4979], ["Ga", 0.8333, 0.1667, 0.4979], ["N", 0.1667, 0.6667, 0.484], ["N", 0.3333, 1.0, 0.484], ["N", 0.1667, 0.1667, 0.484], ["N", 0.3333, 0.5, 0.484], ["N", 0.5, 0.8333, 0.484], ["N", 0.5, 0.3333, 0.484], ["N", 0.6667, 0.6667, 0.484], ["N", 0.8333, 1.0, 0.484], ["N", 0.6667, 0.1667, 0.484], ["N", 0.8333, 0.5, 0.484], ["N", 0.0, 0.8333, 0.484], ["N", 1.0, 0.3333, 0.484], ["Ga", 0.1667, 0.6667, 0.4414], ["Ga", 0.3333, 1.0, 0.4414], ["Ga", 0.1667, 0.1667, 0.4414], ["Ga", 0.3333, 0.5, 0.4414], ["Ga", 0.5, 0.8333, 0.4414], ["Ga", 0.5, 0.3333, 0.4414], ["Ga", 0.6667, 0.6667, 0.4414], ["Ga", 0.8333, 1.0, 0.4414], ["Ga", 0.6667, 0.1667, 0.4414], ["Ga", 0.8333, 0.5, 0.4414], ["Ga", 0.0, 0.8333, 0.4414], ["Ga", 1.0, 0.3333, 0.4414], ["N", 0.0, 0.5, 0.4274], ["N", 0.1667, 0.8333, 0.4274], ["N", 0.0, 0.0, 0.4274], ["N", 0.1667, 0.3333, 0.4274], ["N", 0.3333, 0.6667, 0.4274], ["N", 0.3333, 0.1667, 0.4274], ["N", 0.5, 0.5, 0.4274], ["N", 0.6667, 0.8333, 0.4274], ["N", 0.5, 0.0, 0.4274], ["N", 0.6667, 0.3333, 0.4274], ["N", 0.8333, 0.6667, 0.4274], ["N", 0.8333, 0.1667, 0.4274], ["Ga", 0.0, 0.5, 0.3848], ["Ga", 0.1667, 0.8333, 0.3848], ["Ga", 0.0, 0.0, 0.3848], ["Ga", 0.1667, 0.3333, 0.3848], ["Ga", 0.3333, 0.6667, 0.3848], ["Ga", 0.3333, 0.1667, 0.3848], ["Ga", 0.5, 0.5, 0.3848], ["Ga", 0.6667, 0.8333, 0.3848], ["Ga", 0.5, 0.0, 0.3848], ["Ga", 0.6667, 0.3333, 0.3848], ["Ga", 0.8333, 0.6667, 0.3848], ["Ga", 0.8333, 0.1667, 0.3848], ["N", 0.1667, 0.6667, 0.3709], ["N", 0.3333, 1.0, 0.3709], ["N", 0.1667, 0.1667, 0.3709], ["N", 0.3333, 0.5, 0.3709], ["N", 0.5, 0.8333, 0.3709], ["N", 0.5, 0.3333, 0.3709], ["N", 0.6667, 0.6667, 0.3709], ["N", 0.8333, 1.0, 0.3709], ["N", 0.6667, 0.1667, 0.3709], ["N", 0.8333, 0.5, 0.3709], ["N", 0.0, 0.8333, 0.3709], ["N", 1.0, 0.3333, 0.3709], ["H", 0.3333, 1.0, 0.3486], ["H", 0.1667, 0.1667, 0.3486], ["H", 0.3333, 0.5, 0.3486], ["H", 0.5, 0.8333, 0.3486], ["H", 0.6667, 0.6667, 0.3486], ["H", 0.6667, 0.1667, 0.3486], ["H", 0.8333, 0.5, 0.3486], ["H", 0.0, 0.8333, 0.3486], ["H", 1.0, 0.3333, 0.3486], ["Ga", 0.9921, 0.4973, 0.0043], ["Ga", 0.1637, 0.8375, 0.9993], ["Ga", 0.9983, 0.0011, 1.0], ["Ga", 0.1668, 0.331, 0.0004], ["Ga", 0.3345, 0.6667, 0.9981], ["Ga", 0.3301, 0.1656, 0.9977], ["Ga", 0.5014, 0.5003, 0.9998], ["Ga", 0.6681, 0.8372, 0.0014], ["Ga", 0.4973, 0.0042, 0.0011], ["Ga", 0.671, 0.3344, 0.0002], ["Ga", 0.8364, 0.6713, 0.0006], ["Ga", 0.8255, 0.1615, 0.9982], ["N", 0.1652, 0.6661, 0.0116], ["N", 0.3299, 0.001, 0.0145], ["N", 0.1666, 0.1656, 0.0143], ["N", 0.333, 0.5004, 0.0134], ["N", 0.4977, 0.8346, 0.0134], ["N", 0.4998, 0.3322, 0.0123], ["N", 0.6674, 0.6684, 0.014], ["N", 0.8332, 0.002, 0.0145], ["N", 0.666, 0.165, 0.0154], ["N", 0.8325, 0.5047, 0.0156], ["N", 0.0009, 0.8373, 0.015], ["N", 0.9961, 0.3308, 0.0123], ["Ga", 0.1679, 0.6681, 0.056], ["Ga", 0.333, 0.0009, 0.0563], ["Ga", 0.167, 0.1656, 0.0563], ["Ga", 0.3336, 0.5003, 0.056], ["Ga", 0.4998, 0.8341, 0.0561], ["Ga", 0.4994, 0.3324, 0.0556], ["Ga", 0.667, 0.6669, 0.0564], ["Ga", 0.8338, 0.0006, 0.0565], ["Ga", 0.6668, 0.1661, 0.0568], ["Ga", 0.8321, 0.5007, 0.0575], ["Ga", 0.0004, 0.8344, 0.0566], ["Ga", 0.9989, 0.3313, 0.0563], ["N", 0.0, 0.5, 0.0705], ["N", 0.1667, 0.8333, 0.0705], ["N", 0.0, 0.0, 0.0705], ["N", 0.1667, 0.3333, 0.0705], ["N", 0.3333, 0.6667, 0.0705], ["N", 0.3333, 0.1667, 0.0705], ["N", 0.5, 0.5, 0.0705], ["N", 0.6667, 0.8333, 0.0705], ["N", 0.5, 0.0, 0.0705], ["N", 0.6667, 0.3333, 0.0705], ["N", 0.8333, 0.6667, 0.0705], ["N", 0.8333, 0.1667, 0.0705], ["Ga", 0.0, 0.5, 0.1131], ["Ga", 0.1667, 0.8333, 0.1131], ["Ga", 0.0, 0.0, 0.1131], ["Ga", 0.1667, 0.3333, 0.1131], ["Ga", 0.3333, 0.6667, 0.1131], ["Ga", 0.3333, 0.1667, 0.1131], ["Ga", 0.5, 0.5, 0.1131], ["Ga", 0.6667, 0.8333, 0.1131], ["Ga", 0.5, 0.0, 0.1131], ["Ga", 0.6667, 0.3333, 0.1131], ["Ga", 0.8333, 0.6667, 0.1131], ["Ga", 0.8333, 0.1667, 0.1131], ["N", 0.1667, 0.6667, 0.1271], ["N", 0.3333, 1.0, 0.1271], ["N", 0.1667, 0.1667, 0.1271], ["N", 0.3333, 0.5, 0.1271], ["N", 0.5, 0.8333, 0.1271], ["N", 0.5, 0.3333, 0.1271], ["N", 0.6667, 0.6667, 0.1271], ["N", 0.8333, 1.0, 0.1271], ["N", 0.6667, 0.1667, 0.1271], ["N", 0.8333, 0.5, 0.1271], ["N", 0.0, 0.8333, 0.1271], ["N", 1.0, 0.3333, 0.1271], ["Ga", 0.1667, 0.6667, 0.1697], ["Ga", 0.3333, 1.0, 0.1697], ["Ga", 0.1667, 0.1667, 0.1697], ["Ga", 0.3333, 0.5, 0.1697], ["Ga", 0.5, 0.8333, 0.1697], ["Ga", 0.5, 0.3333, 0.1697], ["Ga", 0.6667, 0.6667, 0.1697], ["Ga", 0.8333, 1.0, 0.1697], ["Ga", 0.6667, 0.1667, 0.1697], ["Ga", 0.8333, 0.5, 0.1697], ["Ga", 0.0, 0.8333, 0.1697], ["Ga", 1.0, 0.3333, 0.1697], ["N", 0.0, 0.5, 0.1836], ["N", 0.1667, 0.8333, 0.1836], ["N", 0.0, 0.0, 0.1836], ["N", 0.1667, 0.3333, 0.1836], ["N", 0.3333, 0.6667, 0.1836], ["N", 0.3333, 0.1667, 0.1836], ["N", 0.5, 0.5, 0.1836], ["N", 0.6667, 0.8333, 0.1836], ["N", 0.5, 0.0, 0.1836], ["N", 0.6667, 0.3333, 0.1836], ["N", 0.8333, 0.6667, 0.1836], ["N", 0.8333, 0.1667, 0.1836], ["Ga", 0.0, 0.5, 0.2262], ["Ga", 0.1667, 0.8333, 0.2262], ["Ga", 0.0, 0.0, 0.2262], ["Ga", 0.1667, 0.3333, 0.2262], ["Ga", 0.3333, 0.6667, 0.2262], ["Ga", 0.3333, 0.1667, 0.2262], ["Ga", 0.5, 0.5, 0.2262], ["Ga", 0.6667, 0.8333, 0.2262], ["Ga", 0.5, 0.0, 0.2262], ["Ga", 0.6667, 0.3333, 0.2262], ["Ga", 0.8333, 0.6667, 0.2262], ["Ga", 0.8333, 0.1667, 0.2262], ["N", 0.1667, 0.6667, 0.2402], ["N", 0.3333, 1.0, 0.2402], ["N", 0.1667, 0.1667, 0.2402], ["N", 0.3333, 0.5, 0.2402], ["N", 0.5, 0.8333, 0.2402], ["N", 0.5, 0.3333, 0.2402], ["N", 0.6667, 0.6667, 0.2402], ["N", 0.8333, 1.0, 0.2402], ["N", 0.6667, 0.1667, 0.2402], ["N", 0.8333, 0.5, 0.2402], ["N", 0.0, 0.8333, 0.2402], ["N", 1.0, 0.3333, 0.2402], ["H", 0.3333, 1.0, 0.2624], ["H", 0.1667, 0.1667, 0.2624], ["H", 0.3333, 0.5, 0.2624], ["H", 0.5, 0.8333, 0.2624], ["H", 0.6667, 0.6667, 0.2624], ["H", 0.6667, 0.1667, 0.2624], ["H", 0.8333, 0.5, 0.2624], ["H", 0.0, 0.8333, 0.2624], ["H", 1.0, 0.3333, 0.2624], ["Nb", 0.9925, 0.4423, 0.6904], ["O", 0.1109, 0.3996, 0.7201], ["O", 0.1744, 0.8698, 0.9599], ["O", 0.8605, 0.7613, 0.7704], ["Nb", 0.761, 0.7064, 0.684], ["O", 0.3928, 0.5135, 0.7422], ["O", 0.3671, 0.9747, 0.7539], ["O", 0.7399, 0.3374, 0.965], ["O", 0.309, 0.4435, 0.848], ["O", 0.3608, 0.9262, 0.9104], ["O", 0.5039, 0.496, 0.6477], ["Al", 0.2842, 0.0556, 0.7722], ["O", 0.583, 0.0082, 0.8036], ["O", 0.8841, 0.6902, 0.9624], ["Al", 0.8189, 0.989, 0.9368], ["O", 0.6298, 0.1911, 0.7558], ["Al", 0.5277, 0.0198, 0.7343], ["O", 0.3707, 0.377, 0.6924], ["Al", 0.3711, 0.513, 0.6669], ["O", 0.3901, 0.6346, 0.6947], ["O", 0.3815, 0.8842, 0.707], ["O", 0.8401, 0.4195, 0.7114], ["O", 0.1514, 0.8827, 0.8635], ["Al", 0.9494, 0.9458, 0.7836], ["O", 0.3483, 0.2292, 0.7592], ["Al", 0.3309, 0.0034, 0.9425], ["O", 0.846, 0.6846, 0.6508], ["O", 0.3575, 0.6554, 0.6453], ["O", 0.3315, 0.6938, 0.7482], ["O", 0.0497, 0.731, 0.9101], ["Al", 0.5096, 0.3548, 0.6722], ["O", 0.2077, 0.3659, 0.6519], ["Al", 0.9113, 0.1734, 0.7902], ["O", 0.8297, 0.8364, 0.9185], ["Nb", 0.4489, 0.377, 0.7352], ["Al", 0.9944, 0.8061, 0.7434], ["O", 0.0316, 0.9542, 0.8181], ["O", 0.9061, 0.2176, 0.7531], ["O", 0.2009, 0.8016, 0.6504], ["Al", 0.2695, 0.5927, 0.8458], ["O", 0.7819, 0.1114, 0.9589], ["O", 0.0907, 0.7259, 0.7415], ["O", 0.4835, 0.966, 0.6518], ["Al", 0.2651, 0.8037, 0.7396], ["O", 0.6467, 0.8328, 0.848], ["O", 0.9769, 0.4755, 0.6515], ["Al", 0.1398, 0.3196, 0.8324], ["O", 0.6704, 0.8365, 0.9603], ["O", 0.2843, 0.1613, 0.8557], ["O", 0.6889, 0.9591, 0.9028], ["Al", 0.1989, 0.2152, 0.6708], ["O", 0.6232, 0.1713, 0.9117], ["Al", 0.8457, 0.0321, 0.6634], ["O", 0.9127, 0.7851, 0.7084], ["O", 0.8367, 0.269, 0.8057], ["Nb", 0.5836, 0.8432, 0.8126], ["O", 0.3365, 0.0566, 0.8084], ["Nb", 0.0804, 0.998, 0.8553], ["Nb", 0.4443, 0.1469, 0.8401], ["Al", 0.622, 0.1273, 0.6652], ["O", 0.5905, 0.718, 0.7795], ["O", 0.5996, 0.2712, 0.8177], ["O", 0.4935, 0.0487, 0.9622], ["O", 0.2865, 0.3105, 0.9064], ["Nb", 0.5211, 0.6752, 0.9413], ["O", 0.8219, 0.0164, 0.7006], ["Al", 0.6904, 0.6303, 0.7784], ["O", 0.5202, 0.5266, 0.9597], ["O", 0.1072, 0.9618, 0.7643], ["O", 0.9713, 0.1352, 0.9162], ["O", 0.1658, 0.3025, 0.9615], ["Al", 0.9046, 0.3601, 0.8403], ["O", 0.0922, 0.4521, 0.8351], ["Al", 0.6606, 0.187, 0.794], ["O", 0.0834, 0.2342, 0.7998], ["Nb", 0.9873, 0.1809, 0.7214], ["O", 0.7383, 0.6591, 0.8713], ["O", 0.8963, 0.9531, 0.8698], ["O", 0.7292, 0.8494, 0.6535], ["O", 0.8566, 0.2229, 0.8638], ["O", 0.8451, 0.4753, 0.8493], ["Al", 0.2683, 0.5514, 0.7238], ["O", 0.6166, 0.4838, 0.7546], ["Al", 0.7504, 0.9136, 0.7316], ["O", 0.6156, 0.2811, 0.6522], ["Al", 0.2102, 0.7986, 0.8888], ["O", 0.8193, 0.9887, 0.7968], ["O", 0.0186, 0.0776, 0.6508], ["Al", 0.6691, 0.1794, 0.9469], ["O", 0.5159, 0.3575, 0.8626], ["Nb", 0.6977, 0.5086, 0.8492], ["O", 0.5967, 0.9109, 0.7435], ["O", 0.3962, 0.7125, 0.8201], ["Al", 0.718, 0.8106, 0.8838], ["Al", 0.5066, 0.7126, 0.7451], ["O", 0.6536, 0.522, 0.6906], ["O", 0.6307, 0.1277, 0.7032], ["Al", 0.5523, 0.0125, 0.8954], ["Nb", 0.987, 0.8209, 0.9335], ["O", 0.7627, 0.1179, 0.6471], ["O", 0.5437, 0.6773, 0.9022], ["O", 0.9196, 0.9997, 0.7461], ["O", 0.3359, 0.1983, 0.6531], ["O", 0.3651, 0.6728, 0.9581], ["Nb", 0.1589, 0.1819, 0.9323], ["O", 0.1338, 0.1604, 0.7064], ["O", 0.9437, 0.2525, 0.6851], ["O", 0.2537, 0.6841, 0.8738], ["O", 0.4932, 0.0347, 0.8603], ["O", 0.6529, 0.7391, 0.7204], ["Al", 0.6764, 0.2866, 0.7227], ["Al", 0.9183, 0.1247, 0.8789], ["O", 0.1371, 0.0083, 0.9152], ["O", 0.5238, 0.2847, 0.7092], ["O", 0.3068, 0.148, 0.957], ["O", 0.6803, 0.5679, 0.8132], ["Nb", 0.3222, 0.7726, 0.6729], ["Al", 0.3451, 0.334, 0.8704], ["O", 0.9786, 0.9974, 0.96], ["O", 0.1641, 0.6252, 0.6956], ["O", 0.0855, 0.1932, 0.8605]]}, "definitions": "The barrier for holes is the channel's valence edge less the insulator's, and that for electrons is the insulator's conduction edge less the channel's. By our own rule, the glass's valence edge passes over one filled level for every 20 anions, which in oxides usually puts it 0.2 to 0.7 eV under the highest, and with nitrogen can put it further. Its conduction edge passes over up to as many empty levels that are spread over fewer than ten atoms.", "run_times": ["r²SCAN and HSE06 on the channel's crystal (4 atoms): 11 s on 16 vCPUs (Intel Xeon).", "melt, quench and vibrations of the glass with PET-MAD, 6 runs (112 atoms): 2,189 to 4,916 s each on 4 vCPUs (AMD EPYC).", "r²SCAN relaxation of the glass in the DFT code, 6 runs (112 atoms): 214 to 673 s each on 16 vCPUs (AMD EPYC, Intel Xeon).", "levels of the glass in the DFT code, once with HSE06 and twice with dielectric-dependent PBE0, 6 runs (112 atoms): 176 to 560 s each on 16 vCPUs (AMD EPYC, Intel Xeon).", "melt and quench of the insulator on the channel with PET-MAD, 10 runs (289 atoms): 715 to 1,862 s each on 16 vCPUs (AMD EPYC, Intel Xeon).", "r²SCAN relaxation of the stack in the DFT code, 10 runs (379 atoms): 318 to 769 s each on 16 vCPUs (AMD EPYC, Intel Xeon)."]}